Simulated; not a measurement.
{"property": "capture of carriers at a defect's level", "host": "monoclinic ZrO₂", "formula": "ZrO2", "space_group": "P2_1/c", "defect": "an interstitial C", "symbol": "C_i", "level": "(+3/+2)", "method": "Every value is calculated by DFT, and not measured, in our plane-wave PAW DFT code. Each is under its method's name: the screened hybrid HSE06; DD-r²SCAN, which is r²SCAN with a share of 1/ε∞ = 0.206 of unscreened exact exchange; the middle-range hybrid HISS; or plain r²SCAN, whose gap is too narrow. The cell has 144 sites, on r²SCAN's lattice, with one mean-value k-point and smooth cutoffs centred on 510 eV (HSE06 and HISS) and 540 eV (DD-r²SCAN and r²SCAN). Each charge's start came from a search of many sites, shapes and spins in r²SCAN and HSE06. HSE06 relaxed those starts. To find two states that a downhill path joins, one charge's structure is then given the other charge and relaxed. Each method relaxed both states at those spins, and followed each along the line through the minima, with closed shells kept unpolarised. Lower electronic states were searched for at both minima's structures, and not at the other points. The points take a looser SCF tolerance than the default, which moved a test's energy by under 0.2 meV. Where the carrier leaves its orbital on the defect, the difference of the two curves is extended as a straight line. Levels have Kumagai and Oba's correction (Phys. Rev. B 89, 195205), and count from that method's own band edges. The ions beyond the cell are added, as a second vibration that a point charge displaces, to the relaxation energies, Huang–Rhys factors, light, barriers and cross-sections. Cross-sections follow Alkauskas, Yan and Van de Walle (Phys. Rev. B 90, 075202), on each method's anharmonic curves. All take HSE06's electron–phonon coupling with the bands within 26 meV of the edge, uncorrected for the cell's charge, and a point charge's Sommerfeld factor at HSE06's harmonic mean mass. That analysis is by our own code. There is no spin–orbit coupling, dispersion term, vibrational entropy or narrowing of the gap by vibrations.", "lab_check": {"result": "This kind missed most of the marks that were set before it was compared with measurements. Only its levels passed. The figures are HSE06's, mostly for Si, Ge and GaN, and no gate oxide or silicon nitride was checked.", "levels": "Passed in HSE06 and DD-r²SCAN, and missed in the other two. 55 of 57 were found, and missed by 0.13 eV on average (10% of the gap), and by up to 0.67. DD-r²SCAN's missed by 0.13, HISS's by 0.18 and r²SCAN's by 0.28. Differences within a host missed by 0.14 eV, which is 90% of their mean size, though those over 0.2 eV had the right sign in 93% of pairs. The only three in oxides (Ga₂O₃ and ZnO) were all about 0.4 eV too shallow (34 to 71% of their depth). HSE06's gaps of GaN and AlN are 8% too narrow, and the other hybrids' 5 to 16% too wide. Oxides' gaps may be further off.", "relaxation_energies": "Missed. 20 were too large by 0.17 eV on average (53% of the measured mean), as an offset and not a factor, and the other hybrids' were larger still. In GaN about 0.07 eV of that comes from how the measured ones are defined. Changes within a host were good to 28%, and those over 0.1 eV had the right sign in 96% of pairs. Ten phonon energies were 37% too low, largely as they leave out the ions beyond the cell.", "light": "Missed. All 16 energies were too low, by 0.45 eV on average (17%; DD-r²SCAN's missed by 12% and HISS's by 11%) and by up to 1.3 in ZnO, though changes over 0.2 eV within a host all had the right sign. Ten widths in GaN were within 11% on average, but their order was unreliable.", "cross_sections": "Missed badly. 30 of 44 got a value. The 16 that release under three times their relaxation energy were off by a median factor of 10, and by up to 10⁵. The other 14 were off by a median factor of about 6,000, and by up to 10¹⁰ or more, nearly all too low, as were all 7 at attractive centres.", "barriers": "Missed. The cross-sections' own had a value for only 11, which missed by 0.02 eV on average, or as much as their size. Of the 16 classical barriers on the curves, 8 were under 0.1 eV, and the rest were 0.12 to 2.3 eV. So a high barrier or a small cross-section here doesn't show that the real capture is slow."}, "known_error": "A random sample, of 69 levels of 25 defects, was repeated in HSE06 in a cell about twice as large, at one k-point. In gaps over 2 eV the levels moved by 0.3% of the gap on average, the relaxation energies by 1.5% of their mean and the barriers by 5% of theirs. In narrower gaps those were 1.3%, 7% and 27%, the last mostly in a few cases. Cross-sections typically moved under twofold, but at worst by over 10⁵ (in Ge). By the later, fuller set of those repeats, about one in nine distances between the minima, and one in seven Huang–Rhys factors, moved by 10% or more. Searching 26 crossings in all coordinates changed their barriers by about 20% of their mean, and lowered 5 by over 0.1 eV. In a small cell, VASP's HSE06 repeated 172 sums of the two relaxation energies to 0.3% of their mean in the wider gaps, and to 0.5% in the narrower. In one more it ended in another electronic state, and was 55% higher. A barrier that rests on an extended curve is rough. Searching 47 defects again, with three times the random moves, found a state that was over 0.1 eV lower at 5 of their 154 stable charges (3%), all in oxides.", "definitions": "Q is the mass-weighted distance along the straight line from the higher charge's minimum (x = 0) to the lower's (x = 1). A charge's relaxation energy is its energy at the other's structure above its own minimum. Its phonon energy is from the cell's curvature along Q about that minimum, and its Huang–Rhys factor counts the phonons in its relaxation. A barrier on the curves is the least classical energy at which the two states meet, with the carrier at its band's edge. Tunnelling or a crossing off the line can make a real activation energy far lower, and a repulsive centre's field adds to it. Marcus's is (released − λ)²/4λ, for the mean relaxation energy λ, where the two are within twofold. A capture is inverted if it releases more than the final charge's relaxation energy. Light's energies are vertical ones, between the level and that band's edge. They're given where they lie in the gap and both charges keep the carrier on the defect, and don't show that it glows. A width is at half height, for a Gaussian. It takes one vibration along the line for all those in the cell, and so is narrower than they would give wherever soft and stiff ones both take part. A cross-section is for direct capture by many phonons alone, into one final structure, and is the coefficient over √(3kT/m), with the density-of-states mass. It leaves out capture through excited or hydrogen-like states, other vibrations, Auger capture and light, so a real one can be far larger. The carrier is taken to be in its band, though many oxides trap holes by themselves. A host's atom between the sites, with an empty site beside it, has sometimes just swung aside by about 1 Å, with its bonds whole. A small v is a vacancy.", "notes_with_values_in_HSE06_unless_they_name_another_method": ["In this host HSE06 traps a hole with no defect, about 0.18 eV from its band's edge. So a defect binds one only by as much as its level is deeper than that."], "band_gap_eV": {"HSE06": 5.29, "DD-r²SCAN": 6.01, "HISS": 6.14, "r²SCAN": 4.15}, "level_above_valence_band_eV": {"HSE06": 1.0, "DD-r²SCAN": 1.39, "HISS": 1.45, "r²SCAN": 0.39}, "distance_between_the_minima_u½Å": {"HSE06": 2.23, "DD-r²SCAN": 2.3, "HISS": 2.36, "r²SCAN": 2.14}, "longest_move_of_an_atom_Å": {"HSE06": 0.18, "DD-r²SCAN": 0.2, "HISS": 0.21, "r²SCAN": 0.17}, "part_of_each_relaxation_energy_from_ions_beyond_the_cell_eV": 0.27, "states": [{"charge": 3, "net_spin_μB": 1, "structure_in_HSE06": "One C lies between the sites, with 2 O at 1.25 Å and 2 Zr at 2.61 to 2.67 Å.", "relaxation_is_a_rough_one_from_an_extended_curve_in": "r²SCAN", "relaxation_energy_eV": {"HSE06": 1.22, "DD-r²SCAN": 1.32, "HISS": 1.47, "r²SCAN": 1.02}, "phonon_energy_meV": {"HSE06": 41, "DD-r²SCAN": 41, "HISS": 42, "r²SCAN": 39}, "Huang_Rhys_factor": {"HSE06": 26.0, "DD-r²SCAN": 29.0, "HISS": 32.0, "r²SCAN": 22.0}}, {"charge": 2, "net_spin_μB": 0, "structure_in_HSE06": "One C lies between the sites, with 2 O at 1.30 to 1.31 Å and 2 Zr at 2.37 to 2.63 Å.", "relaxation_energy_eV": {"HSE06": 1.56, "DD-r²SCAN": 1.67, "HISS": 1.78, "r²SCAN": 1.41}, "phonon_energy_meV": {"HSE06": 50, "DD-r²SCAN": 50, "HISS": 51, "r²SCAN": 48}, "Huang_Rhys_factor": {"HSE06": 29.0, "DD-r²SCAN": 31.0, "HISS": 33.0, "r²SCAN": 27.0}}], "electron_capture": {"reaction": "C_i(+3) + e⁻ → C_i(+2)", "centre": "attractive", "energy_released_eV": {"HSE06": 4.29, "DD-r²SCAN": 4.62, "HISS": 4.68, "r²SCAN": 3.77}, "Marcus's_barrier_eV": {"HSE06": 1.52, "DD-r²SCAN": 1.64, "HISS": 1.44, "r²SCAN": 1.35}, "emitted_light_eV": {"HSE06": 2.73, "DD-r²SCAN": 2.96, "HISS": 2.9, "r²SCAN": 2.36}, "its_width_at_0_K_eV": {"HSE06": 0.68, "DD-r²SCAN": 0.7, "HISS": 0.72, "r²SCAN": 0.66}, "absorbed_light_that_frees_the_carrier_eV": {"DD-r²SCAN": 5.94}, "doubts_on_the_cross_section": "An attractive centre often captures much faster through its hydrogen-like states.", "direct_multiphonon_cross_section_at_300_K_cm²": {"HSE06": "under 1e-24", "DD-r²SCAN": "under 1e-24", "HISS": "under 1e-24", "r²SCAN": 1.7e-23}, "in_HSE06": {"coupling_eV_per_u½Å": 0.0047, "coupling_taken_at": "C_i(+2)", "Sommerfeld_factor_at_300_K": 29.0}}, "hole_capture": {"reaction": "C_i(+2) + h⁺ → C_i(+3)", "centre": "repulsive", "energy_released_eV": {"HSE06": 1.0, "DD-r²SCAN": 1.39, "HISS": 1.45, "r²SCAN": 0.39}, "barrier_rests_on_an_extended_curve_in": "DD-r²SCAN", "barrier_on_the_curves_eV": {"HSE06": 0.01, "DD-r²SCAN": 0.0, "HISS": 0.0}, "Marcus's_barrier_eV": {"HSE06": 0.03, "DD-r²SCAN": 0.0, "HISS": 0.0, "r²SCAN": 0.14}, "emitted_light_eV": {"DD-r²SCAN": 0.07}, "absorbed_light_that_frees_the_carrier_eV": {"HSE06": 2.56, "DD-r²SCAN": 3.05, "HISS": 3.23, "r²SCAN": 1.79}, "doubts_on_the_cross_section": "A point charge overstates the repulsion of so heavy or weakly screened a carrier.", "direct_multiphonon_cross_section_at_300_K_cm²": {"HSE06": 3.7e-19, "DD-r²SCAN": 6.2e-19, "HISS": 6.1e-19, "r²SCAN": 7.2e-21}, "its_range_among_the_hybrids_in_decades": 0.2, "in_HSE06": {"coupling_eV_per_u½Å": 0.033, "coupling_taken_at": "C_i(+3)", "Sommerfeld_factor_at_300_K": 2.9e-05, "coefficient_at_300_K_cm³_per_s": 2.4e-12, "cross_section_cm²": {"150 K": 1.7e-20, "450 K": 1.5e-18}, "its_activation_energy_near_300_K_eV": 0.1}}, "agreement_between_methods": {"the_level_lies": {"in the gap's lower half": "HSE06, DD-r²SCAN, HISS and r²SCAN"}, "the_lower_barrier_on_the_curves_is": {"the hole's": "HSE06, DD-r²SCAN, HISS and r²SCAN"}, "the_electron's_capture_is": {"inverted": "HSE06, DD-r²SCAN, HISS and r²SCAN"}, "the_hole's_capture_is": {"not inverted": "HSE06, HISS and r²SCAN", "inverted": "DD-r²SCAN"}, "range_of_λ_among_the_hybrids_as_percent_of_its_mean": 16}, "atoms_in_HSE06": {"orbital_that_takes_the_carrier": "By Löwdin's projections at x = 0.5 and one k-point, which can make like atoms differ, it has 42% on C1 (mostly p), 8% on O2 (mostly p), 8% on O4 (mostly p), 8% on O3 (mostly p), 8% on O1 (mostly p) and 7% on Zr2 (mostly d), and 2% on the half of the atoms that is furthest from the defect.", "bonds_and_near_distances_that_change_most_Å_from_+3_to_+2": ["Zr2–C1 2.665 → 2.366", "Zr2–O8 2.156 → 2.252", "O3–Zr3 2.188 → 2.098", "O1–Zr1 2.358 → 2.277", "O7–Zr2 2.240 → 2.318", "Zr1–O2 2.333 → 2.260"], "columns": "atom | place at x = 0, in Å from the defect's middle | move to x = 1, in Å | moments at x = 0 and 1, in μB | Bader charges likewise", "nearest_atoms": ["C1 | 0.00 0.00 0.00 | -0.05 0.09 0.15 | 0.46 0.00 | 1.70 1.22", "O1 | 0.21 0.94 -0.79 | 0.02 0.02 0.02 | 0.11 0.00 | -1.30 -1.34", "O2 | 0.61 -1.09 -0.08 | -0.01 0.05 0.03 | 0.11 0.00 | -1.31 -1.34", "O3 | -2.03 -1.02 0.78 | -0.09 -0.06 0.01 | 0.10 0.00 | -1.35 -1.37", "O4 | -0.19 2.05 1.52 | -0.04 0.14 0.06 | 0.06 0.00 | -1.32 -1.32", "Zr1 | 2.40 0.09 -1.00 | -0.07 -0.01 0.03 | 0.01 0.00 | 2.67 2.69", "O5 | 0.37 -0.64 2.50 | 0.01 -0.05 0.05 | 0.02 0.00 | -1.33 -1.32", "O6 | -1.56 -1.08 -1.83 | -0.02 0.01 0.01 | 0.00 0.00 | -1.39 -1.39", "Zr2 | -1.36 0.50 2.24 | 0.07 -0.03 -0.10 | 0.04 0.00 | 2.72 2.69", "Zr3 | -3.63 -2.11 1.79 | -0.01 -0.01 0.01 | 0.01 0.00 | 2.74 2.73"]}, "curves_in_HSE06": {"columns": "x | Q in u½Å | the cell's energy in eV above its own minimum, of C_i(+3) | of C_i(+2). Brackets mark a point that the curve leaves out, as one charge's electrons are changing their state there or before it, and a dash one that wasn't obtained.", "points": ["-1.67 | -3.72 | 2.585 | (6.972)", "-0.78 | -1.75 | 0.595 | 3.683", "-0.38 | -0.84 | 0.139 | 2.328", "0.00 | 0.00 | 0.000 | 1.291", "0.25 | 0.56 | 0.062 | 0.749", "0.50 | 1.11 | 0.246 | 0.343", "0.75 | 1.67 | 0.547 | 0.089", "1.00 | 2.23 | 0.949 | 0.000", "1.32 | 2.94 | (1.457) | 0.152", "1.62 | 3.62 | – | 0.615", "1.93 | 4.30 | – | 1.416", "2.24 | 4.99 | – | 2.619"]}, "host_crystal": {"primitive_cell_Å": ["5.1534 0.0000 -0.0098", "0.0000 5.2249 0.0000", "-0.8617 0.0000 5.2606"], "supercell_matrix": [[-1, -2, -1], [1, -2, 1], [-2, 1, 1]], "nearest_image_Å": 12.5, "means_over_directions_in_r²SCAN": {"optical_permittivity": 4.86, "static_permittivity": 20.1, "mean_longitudinal_optical_phonon_meV": 87}, "masses_of_one_band_and_valley_in_HSE06": {"electron": {"density_of_states": 3.1, "harmonic_mean": 1.4}, "hole": {"density_of_states": 3.3, "harmonic_mean": 2.6}}}, "notes_on_the_results": {"notes_with_values_in_HSE06_unless_they_name_another_method": ["This C_i(+3) lies 0.89 eV above the lowest that was found at that charge, and so is metastable. The level between the two charges' lowest states is at 1.89 eV from the valence band's edge.", "C_i(+3) is never the lowest charge (a negative U), by at least 0.59 eV: +4 and +2 are equal at 2.48 eV from the valence band's edge."]}, "run_times": ["HSE06 relaxation and search for lower electronic states in our DFT code, 4 runs (145 atoms): 22 to 29 s each on one H100.", "HSE06 in our DFT code: both charges' relaxations, the points of both curves, and the searches for lower electronic states (145 atoms): 153 s on one H100.", "HSE06 relaxation of the perfect supercell, and band edges in the primitive cell, in our DFT code (144 atoms): 16 s on one H200.", "HSE06 electron–phonon couplings with the band edges in our DFT code (145 atoms): 124 s on one H100.", "DD-r²SCAN in our DFT code: both charges' relaxations, the points of both curves, and the searches for lower electronic states (145 atoms): 200 s on one H100.", "DD-r²SCAN relaxation of the perfect supercell, and band edges in the primitive cell, in our DFT code (144 atoms): 24 s on one H200.", "HISS in our DFT code: both charges' relaxations, the points of both curves, and the searches for lower electronic states (145 atoms): 218 s on one H100.", "HISS relaxation of the perfect supercell, and band edges in the primitive cell, in our DFT code (144 atoms): 33 s on one H200.", "r²SCAN in our DFT code: both charges' relaxations, the points of both curves, and the searches for lower electronic states (145 atoms): 807 s on 32 vCPUs (AMD EPYC 9755).", "r²SCAN relaxation of the perfect supercell, and band edges in the primitive cell, in our DFT code (144 atoms): 12 s on 32 vCPUs (AMD EPYC)."]}